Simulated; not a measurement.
{"formula": "NiIn2S4", "space_group": "Imma", "property": "Bader charges", "method": {"name": "r²SCAN, with Bader's analysis of the density", "program": "our DFT code", "known_error": "In our tests on over 100 crystals, our DFT code's and VASP's mean charges of an element differed by 0.01 e in the median, and by about 0.3 e at most, in perchlorates, where our DFT code's match a calculation with all the electrons."}, "notes": ["Sites are numbered by element in the order of the structure's list, and are given only where an element's atoms differ by 0.05 e or more.", "A Bader charge is not an oxidation state: in a salt it's usually smaller, and in an alloy it also counts how the atoms share the space.", "Our own script averages the atoms' charges, and gives any maximum of the density on a bond between two like atoms of a non-metal or metalloid to those atoms.", "The remaining notes are on the crystal's structure and ground state.", "r²SCAN can choose the wrong magnetic order, or give one to a crystal that really has none."], "caution": "The crystal's structure or ground state is in some doubt; see the notes after the results.", "structure": {"cell": {"a": 7.426, "b": 7.523, "c": 10.489}, "sites": [["Ni", "4c", 0.25, 0.25, 0.25], ["In", "4a", 0, 0, 0], ["In", "4e", 0, 0.25, 0.6332], ["S", "8h", 0, 0.0349, 0.2458], ["S", "8i", 0.2407, 0.25, 0.018]], "relaxed_in": "r²SCAN", "starting_structure": "a calculated one from the Materials Project"}, "values": {"mean_charges_e": {"Ni": 0.91, "In": 1.4, "S": -0.93}, "charges_of_unlike_sites_e": {"In1": 1.46, "In2": 1.33, "S1": -0.9, "S2": -0.95}, "mean_basin_volumes_Å3": {"Ni": 10.8, "In": 17.2, "S": 25.3}}, "ground_state": {"method": "r²SCAN", "program": "our DFT code", "energy_above_hull_meV_per_atom": 0, "magnetic_order": "antiferromagnetic"}, "notes_on_the_results": {"notes": ["The remaining notes are on the crystal's structure and ground state.", "Without a U, the gap in r²SCAN of a compound with moments on an open d shell can be several times too narrow."]}, "run_times": {"this_property": ["Our DFT code, r²SCAN single point with Bader charges (28 atoms, 72 k-points, spin-polarised): 40 s on 16 vCPUs (AMD EPYC)."]}}